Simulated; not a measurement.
{"formula": "HfO2", "space_group": "P2_1/c", "property": "point defect", "of": {"defect": "As on Hf's site"}, "method": {"name": "HSE06 supercell at one k-point, with the atoms relaxed from where r²SCAN left them after a search in PBEsol, and corrected for its size, with r²SCAN's changes of energy in a larger supercell of 144 atoms", "program": "VASP 6.6.1, with our DFT code for the band gap and the permittivities, and pydefect 0.10.1 for the correction", "known_error": "Twenty donors' levels were 0.13 eV from measured ones on average, but the eight deeper than 0.1 eV were 0.3 off and the worst 1.2; those tests had no larger supercell and no relaxation in the hybrid. This method failed a later check on impurities of many sorts, though it would have passed without the cases in Ge. It missed 11 of 52 measured levels, and we allowed at most a fifth. With each missed one put at a band edge, it was off by 17% of the gap on average, and a guess of mid-gap by 24%. That leaves out 54 more, which it hadn't settled or hadn't been run for. Of the 33 in hosts other than Ge it missed 2, and was off by 9%, against that guess's 24%."}, "notes": ["Charges from +1 to −1 were calculated, in a supercell of 72 atoms whose images lie 9.5 Å apart. There, at one mean-value k-point, away from Γ, VASP relaxed 22 defect structures with PBEsol, and then, with r²SCAN, the best at each charge that the defect held. A relaxation stops, often at its first step in the second functional, once it is predicted to gain under 4 meV more in the first or 8 meV in the second, and that gain is counted. One that runs out of steps may have up to 50 meV left. The size correction (after Kumagai and Oba) uses a static permittivity of 15 to 20 by axis.", "Only the nearest neighbours are listed, so longer bonds may be left out.", "The remaining notes are on the crystal's structure and ground state.", "The gap in r²SCAN is typically 20 to 30% too narrow, by our tests."], "caution": "Some of these results are doubtful; see the notes after them.", "values": {"host_band_gap_eV": 5.72, "stable_charges": [1, -1], "transition_levels": [{"charges": "+1/-1", "above_valence_band_eV": 2.22, "below_conduction_band_eV": 3.5}]}, "structure": {"cell": {"a": 5.115, "b": 5.181, "c": 5.296, "beta": 99.48}, "sites": [["Hf", "4e", 0.2238, 0.0419, 0.2918], ["O", "4e", 0.0519, 0.7424, 0.5216], ["O", "4e", 0.4302, 0.1667, 0.6556]], "relaxed_in": "r²SCAN", "starting_structure": "a measured one from the Crystallography Open Database"}, "ground_state": {"method": "r²SCAN", "program": "our DFT code", "energy_above_hull_meV_per_atom": 0, "magnetic_order": "none"}, "notes_on_the_results": {"notes": ["VASP then relaxed the perfect cell and four of the defect's structures in HSE06, on the same lattice. The perfect cell's atoms moved by up to 0.01 Å, which gained 0.02 eV, and the defect's structures were given the same moves beforehand. The valence-band top is the perfect cell's highest level, moved by r²SCAN's step from its k-point to the true top. The gap of 5.72 eV is HSE06's by our DFT code on r²SCAN's structure, plus the 0.03 eV by which relaxing widened it at the cell's k-point. These values leave out spin–orbit coupling, which hardly changes the ground state's gap.", "With r²SCAN, VASP also relaxed the states that are stable or nearly so in a larger supercell, of 144 atoms whose images lie 12.4 Å apart, and corrected them likewise. That changed their energies by +0.03 eV at +1, +0.03 eV at 0 and 0.00 eV at −1. HSE06 wasn't run in that cell, and its energies at those charges are given the same changes.", "As the Fermi level rises through the gap, the defect's charge goes from +1 to −1. (+1/−1) lies 2.22 eV above the valence-band top and 3.50 eV below the conduction-band bottom. It takes more than one electron at once (negative U), and there the charge 0 lies 0.48 eV higher.", "Counting from the valence-band top, the study from r²SCAN's energies, in HSE06's gap of 5.69 eV on r²SCAN's structure, has (+1/−1) at 2.16 eV.", "At a charge of +1, it has 6 O at 1.81 to 2.10 Å, where Hf had 7 O at 2.04 to 2.25 Å (of which 1 O is now 2.93 Å away), and lies 0.3 Å off the site. At a charge of −1, it has 3 O at 1.83 to 1.86 Å, where Hf had 7 O at 2.04 to 2.25 Å (of which 4 O are now 2.58 to 2.71 Å away), and lies 0.4 Å off the site.", "The defect's own relaxation in HSE06 gained 0.03 eV at +1, 0.03 eV at 0 and 0.01 eV at −1.", "The following capture's numbers are only for information, and aren't settled, since one of its two states isn't counted as stable. At a charge of +1 the defect can capture an electron from the conduction-band bottom, which frees 3.01 eV. The atoms then move, by 4.6 amu^½ Å in mass-weighted distance, and give 2.20 eV to phonons, so the emission peaks at 0.82 eV. Of that relaxation, 0.33 eV is the correction for the cell's size, mostly for the ions' polarisation beyond it. The motion and its forces are only those within the cell. By the forces that set off that motion, the phonons' mean energy is 55 meV, and so the Huang–Rhys factor is 40. That makes the band 0.82 eV wide at half its height in the cold, and 0.92 eV at 300 K. The two states' parabolas cross 0.08 eV up, which is the classical barrier to capture without light. Any error in HSE06's gap passes into these energies. This capture is at the level (+1/0), 2.70 eV above the valence-band top and 3.01 eV below the conduction-band bottom. That isn't among the levels above, since the state at a charge of 0 misses being stable by 0.48 eV where it comes nearest. In that state, with one unpaired electron and 48% of the atoms' spin on one As and one O, it has 5 O at 1.79 to 2.44 Å, where Hf had 7 O at 2.04 to 2.25 Å (of which 2 O are now 2.41 to 2.76 Å away), and lies 0.3 Å off the site.", "HSE06 often makes so wide a gap too narrow, by a few tenths of an eV or, in the widest, by over 2 eV, so levels may lie further from one edge or both than is given, and one just inside the true gap may be missed.", "The functionals r²SCAN, HSE06 and DD-RSH-CAM agree that this defect can turn positive (a donor level) or negative (an acceptor level), and that it is stable at a charge of +1 and −1. A level counts here however deep it is, and needn't dope the crystal. The one level that can be compared is (+1/−1): r²SCAN, HSE06 and DD-RSH-CAM put it 38%, 39% and 43% of the way up their gaps, and differ by 5% of the gap. These results aren't independent: each hybrid starts from r²SCAN's structures and spins and tries no other charge, and r²SCAN takes HSE06's band edges.", "Across a series of dopants on Hf's site in this crystal, r²SCAN and HSE06 agree on the trend of the levels that both give as values. Among 7 dopants, 18 pairs of those levels have the same charges and lie at least 5% of the gap apart in some functional, and both put 18 of these pairs in the same order. That leaves out any level that one of them doesn't settle, on which they may agree less. On whether a dopant can turn positive, negative, both or neither anywhere in the gap, they agree for 7 of the 7 whose stable charges both give. DD-RSH-CAM has too few of those levels to be compared."]}, "run_times": {"this_property": ["Our DFT code, r²SCAN single point (12 atoms, 72 k-points): 15 s on 4 vCPUs (Intel Xeon).", "Our DFT code, HSE06 single point with band energies (12 atoms, 40 k-points, bands at 5 k-points): 63 s on 16 vCPUs (Intel Xeon).", "Our DFT code, r²SCAN single point with band energies (12 atoms, 126 k-points, bands at 4 k-points): 15 s on 4 vCPUs (Intel Xeon).", "Our DFT code, r²SCAN DFPT Γ-point phonons, permittivity and Born charges with their ground state (12 atoms, 72 k-points, further k-points of its own for the field's response): 29 s on 16 vCPUs (Intel Xeon).", "pydefect, finite-size charge corrections, 34 runs: 1 to 6 s each on 4 vCPUs (AMD EPYC), summing to 1.8 min.", "Its runs, timed or not, include those on the perfect crystal, and the semilocal search for the defect's structures."]}}